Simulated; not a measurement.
{"formula": "Mg5PdAu2", "space_group": "Pbam", "property": "relaxed structure and formation energy", "method": {"name": "r²SCAN", "program": "dft", "known_error": "On alloys and other crystals with few anions or none in our tests, it missed measured formation enthalpies by 0.05 eV per atom and volumes by 1.5% on average. Its competing phases and elements may have used any of our builds. Put on one zero, their energies agreed within 0.13 meV per atom in nine of ten, but about one magnetic run in fifty ended in another state."}, "notes": ["A learned potential took the relaxation's first steps, and DFT finished it. No distortion of lower symmetry was looked for, except any that an order of spins or orbitals brings, so the crystal may be unstable against one.", "The values with spin–orbit coupling rest on a further run, with no atom moved. All the others leave it out.", "The hull is built from a list of measured and predicted phases of these elements, in the same method. Most of those were relaxed by a learned potential and then loosely by DFT, which in a few left the potential's cell as it was.", "In our tests the cohesive energies of 22 transition metals missed by 0.4 eV per atom on average, and a compound carries its elements' errors in proportion.", "The states at the Fermi level are averaged over about 0.1 eV.", "A label such as Mg1 counts that element's sites, in the structure's order.", "The formation energy is relative to hcp Mg, fcc Pd (ferromagnetic in r²SCAN, unlike the real metal; the moments lower that metal by about 10 meV per Pd atom) and fcc Au.", "Our list of phases has no other structure of this formula, so none was compared."], "structure": {"cell": {"a": 5.74, "b": 11.196, "c": 4.445}, "sites": [["Mg", "2a", 0, 0, 0], ["Mg", "4g", 0.1076, 0.2669, 0], ["Mg", "4h", 0.1719, 0.6073, 0.5], ["Pd", "2c", 0, 0.5, 0], ["Au", "4h", 0.1583, 0.8634, 0.5]], "relaxed_in": "r²SCAN", "before_relaxation": {"source": "a calculated one from the Alexandria database", "space_group": "Pbam", "cell": {"a": 5.811, "b": 11.232, "c": 4.506}, "sites": [["Mg", "2a", 0, 0, 0], ["Mg", "4g", 0.1183, 0.2675, 0], ["Mg", "4h", 0.1655, 0.607, 0.5], ["Pd", "2c", 0, 0.5, 0], ["Au", "4h", 0.1461, 0.8625, 0.5]]}}, "values": {"formation_energy_eV_per_atom": -0.53, "energy_above_hull_meV_per_atom": 33, "cohesive_energy_eV_per_atom": 2.97, "band_gap_eV": 0.0, "states_at_fermi_level_per_eV_per_atom": 0.34, "unenhanced_sommerfeld_coefficient_mJ_per_K2_per_mol_of_atoms": 0.79, "density_g_per_cm3": 7.23, "volume_Å3_per_atom": 17.85, "magnetic_order": "none", "formation_energy_with_spin_orbit_eV_per_atom": -0.537, "band_gap_with_spin_orbit_eV": 0.0, "states_at_fermi_level_with_spin_orbit_per_eV_per_atom": 0.34, "dimensions_of_bonding": 3, "is_polar": false, "nearest_neighbours_Å": {"Mg–Pd": 2.68, "Mg–Au": 2.81}, "neighbours": {"Mg1": "4 Au at 2.85 Å, 2 Pd at 2.87 Å and 6 Mg (2 at 3.05 and 4 at 3.15 Å)", "Mg2": "1 Pd at 2.68 Å, 4 Au (2 at 2.81 and 2 at 3.07 Å) and 7 Mg at 2.89 to 3.12 Å", "Mg3": "2 Pd at 2.71 Å, 4 Au at 2.81 to 2.97 Å and 7 Mg at 3.08 to 3.15 Å", "Pd": "8 Mg (2 at 2.68, 4 at 2.71 and 2 at 2.87 Å) [cube]", "Au": "10 Mg at 2.81 to 3.07 Å"}, "shortest_distances_of_other_pairs_Å": {"Pd–Au": 3.34, "Au–Au": 3.56}, "lowest_mixture_of_other_formulas": [{"formula": "Mg4PdAu2", "space_group": "R-3m", "share_of_atoms": 0.583, "formation_energy_eV_per_atom": -0.615, "structure_is_from": "Alexandria"}, {"formula": "Mg3Au", "space_group": "P6_3cm", "share_of_atoms": 0.333, "formation_energy_eV_per_atom": -0.434, "structure_is_from": "the Materials Project"}, {"formula": "MgPd", "space_group": "Pm-3m", "share_of_atoms": 0.083, "formation_energy_eV_per_atom": -0.717, "structure_is_from": "the Materials Project"}], "energy_above_that_mixture_meV_per_atom": 33}, "notes_on_the_results": {"notes": ["The relaxed crystal is itself among the listed phases, one from Alexandria.", "No lower state came from starting with parallel spins."]}, "run_times": {"relaxation_and_ground_state": ["The learned potential PET-MAD, first guess at the structure, which DFT may not use (16 atoms): 10 s on 4 vCPUs (AMD EPYC).", "r²SCAN single point, 2 runs (16 atoms): 18 s (126 k-points, light settings) and 19 s (40 k-points, spin-polarised) on 4 vCPUs (AMD EPYC).", "r²SCAN single point, 3 runs (16 atoms): from 10 s (126 k-points, spin-polarised, light settings) to 16 s (336 k-points) on 16 vCPUs (AMD EPYC), summing to 36 s.", "r²SCAN relaxation, 2 runs (16 atoms, 4 steps): 15 s (140 k-points) and 22 s (336 k-points) on 16 vCPUs (AMD EPYC).", "r²SCAN single point with band energies (16 atoms, 168 k-points, bands at 156 k-points): 22 s on 16 vCPUs (AMD EPYC).", "r²SCAN single point with density of states (16 atoms, 64 k-points, 512-point k-mesh for the density of states): 14 s on 16 vCPUs (AMD EPYC).", "r²SCAN+SOC single point with density of states (16 atoms, 64 k-points, 512-point k-mesh for the density of states): 43 s on 16 vCPUs (AMD EPYC).", "Together these used 44 vCPU-minutes."]}}